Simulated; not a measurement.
{"formula": "TaFe4In", "space_group": "F-43m", "property": "relaxed structure and formation energy", "method": {"name": "r²SCAN", "program": "dft", "known_error": "On magnetic metals in our tests, it missed measured formation enthalpies by 0.08 eV per atom and volumes by 2% on average. Its competing phases and elements may have used any of our builds. Put on one zero, their energies agreed within 0.13 meV per atom in nine of ten, but about one magnetic run in fifty ended in another state."}, "notes": ["A learned potential took the relaxation's first steps, and DFT finished it. No distortion of lower symmetry was looked for, except any that an order of spins or orbitals brings, so the crystal may be unstable against one.", "The values with spin–orbit coupling rest on a further run, with no atom moved and the spins started along c. All the others leave it out.", "The hull is built from a list of measured and predicted phases of these elements, in the same method. Most of those were relaxed by a learned potential and then loosely by DFT, which in a few left the potential's cell as it was.", "In our tests the cohesive energies of 22 transition metals missed by 0.4 eV per atom on average, and a compound carries its elements' errors in proportion.", "The states at the Fermi level are averaged over about 0.1 eV.", "Our list of phases has no other structure of this formula, so none was compared.", "r²SCAN puts the magnetic metals Cr, Fe and Co too low in energy beside many of their compounds, so one that has been made can seem unstable, most of all where that element is among its competing phases. In our tests, the formation energies of CoSb, Co₂P, Zr₂Co, HfCo₂, FeGe, FeSi and Cr₃Si lay about 0.1 to 0.2 eV per atom above measured ones, but those of Pt's alloys with Cr or Fe (CrPt₃, FePt, FePt₃ and Fe₃Pt) lay about as far below.", "The magnetic orders were compared without spin–orbit coupling, which is strong on Ta, and can change which is lowest.", "r²SCAN can give a metal moments that are too large, or that the real one lacks, and can choose the wrong order."], "structure": {"cell": {"a": 6.918}, "sites": [["Ta", "4a", 0, 0, 0], ["Fe", "16e", 0.6253, 0.6253, 0.6253], ["In", "4c", 0.25, 0.25, 0.25]], "relaxed_in": "r²SCAN", "before_relaxation": {"source": "a calculated one from the Alexandria database", "space_group": "F-43m", "cell": {"a": 6.888}, "sites": [["Ta", "4a", 0, 0, 0], ["Fe", "16e", 0.6255, 0.6255, 0.6255], ["In", "4c", 0.25, 0.25, 0.25]]}}, "values": {"formation_energy_eV_per_atom": -0.006, "energy_above_hull_meV_per_atom": 36, "cohesive_energy_eV_per_atom": 4.84, "band_gap_eV": 0.0, "states_at_fermi_level_per_eV_per_atom": 0.38, "unenhanced_sommerfeld_coefficient_mJ_per_K2_per_mol_of_atoms": 0.9, "density_g_per_cm3": 10.42, "volume_Å3_per_atom": 13.79, "magnetic_order": "ferrimagnetic", "kind_of_order_is_decided_in_this_method": true, "net_moment_μB_per_formula_unit": 8.03, "formation_energy_with_spin_orbit_eV_per_atom": -0.008, "band_gap_with_spin_orbit_eV": 0.0, "states_at_fermi_level_with_spin_orbit_per_eV_per_atom": 0.39, "dimensions_of_bonding": 3, "is_polar": false, "nearest_neighbours_Å": {"Fe–Fe": 2.44, "Fe–In": 2.87, "Ta–Fe": 2.87}, "neighbours": {"Ta": "12 Fe at 2.87 Å and 4 In at 3.00 Å", "Fe": "6 Fe (3 at 2.44 and 3 at 2.45 Å), 3 Ta at 2.87 Å and 3 In at 2.87 Å [icosahedron]", "In": "12 Fe at 2.87 Å and 4 Ta at 3.00 Å"}, "lowest_mixture_of_other_formulas": [{"formula": "TaFe5", "space_group": "F-43m", "share_of_atoms": 0.667, "formation_energy_eV_per_atom": -0.043, "structure_is_from": "Alexandria"}, {"formula": "TaFe2", "space_group": "P6_3/mmc", "share_of_atoms": 0.167, "formation_energy_eV_per_atom": -0.083, "structure_is_from": "the Materials Project"}, {"formula": "In", "share_of_atoms": 0.167}], "energy_above_that_mixture_meV_per_atom": 36}, "notes_on_the_results": {"notes": ["The formation energy is relative to bcc Ta, ferromagnetic bcc Fe and tetragonal In."]}, "run_times": {"relaxation_and_ground_state": ["The learned potential PET-OMat, first guess at the structure, which DFT may not use (6 atoms): 7 s on 4 vCPUs (AMD EPYC).", "r²SCAN single point, 2 runs (6 atoms, spin-polarised): 12 s (5×5×5 k-mesh) and 92 s (8×8×8 k-mesh, light settings) on 4 vCPUs (AMD EPYC).", "r²SCAN relaxation (6 atoms, 8×8×8 k-mesh, spin-polarised, 6 steps): 20 s on 4 vCPUs (AMD EPYC).", "r²SCAN relaxation (12 atoms, 256 k-points, spin-polarised, 8 steps): 20 s on 16 vCPUs (AMD EPYC).", "r²SCAN single point, 11 runs: from 5 s (6 atoms, 8×8×8 k-mesh, light settings) to 28 s (12 atoms, 256 k-points, spin-polarised, light settings) on 4 vCPUs (AMD EPYC), summing to 3.0 min.", "r²SCAN single point, 2 runs (12 atoms, spin-polarised): 13 s (256 k-points, light settings) and 14 s (512 k-points) on 16 vCPUs (AMD EPYC).", "r²SCAN single point with band energies (6 atoms, 10×10×10 k-mesh, bands at 108 k-points, spin-polarised): 27 s on 4 vCPUs (AMD EPYC).", "r²SCAN single point with density of states (6 atoms, 6×6×6 k-mesh, 12×12×12 k-mesh for the density of states, spin-polarised): 15 s on 4 vCPUs (AMD EPYC).", "r²SCAN+SOC single point with density of states (6 atoms, 6×6×6 k-mesh, 12×12×12 k-mesh for the density of states): 25 s on 16 vCPUs (AMD EPYC).", "Together these used 43 vCPU-minutes."]}}